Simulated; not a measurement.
{"fragment": "Al(C2H5)3", "formula": "AlC6H15", "covered_by": "hfac*, 2 in the cell, or 1.1 a nm²", "abbreviations": {"hfac": "hexafluoroacetylacetonate, C5HO2F6"}, "face": "θ-CuAl₂(001)", "about": "Part of a network of reactions for the thermal atomic layer deposition of CuAl2 on itself. The slab was cut from the crystal at rev-vdW-DF2's lattice (a = 6.044, c = 4.870 Å), and is 7.1 Å thick, with its lowest 55% of atoms held and Al outermost. In rev-vdW-DF2 it had the lowest surface energy of 29 endings of 9 low-index faces that aren't polar, each in its smallest cell, at chemical potentials midway between those of the film's equilibria with its two neighbouring solids. In rev-vdW-DF2's tests of this slab with Cl, CO and an adatom, a finer k-mesh than the energies' moved an energy of adsorption by up to 0.07 eV (5.8%), a wider cell (where the site was the same) by 0.02 eV (1.8%), and more held layers by 0.10 eV (8.0%), where the percentages are of those energies' mean size. The film is taken to be this form of the crystal, though it may grow in another, or be amorphous.", "method": "Plane-wave PAW DFT in our DFT code. rev-vdW-DF2 made the structures and vibrations, from starts that learned potentials proposed, and r²SCAN+rVV10, optB88-vdW and RPBE are single points on those structures. optB88-vdW is close kin to rev-vdW-DF2, so their agreement shows little. RPBE has no dispersion, so it binds large fragments too weakly, to the slab and to each other. A star marks what is adsorbed. Energies are electronic, with no zero-point energy unless they say so. PET-MAD ran with D3 dispersion. The slab is Al80Cu30, with its lowest 60 atoms held, in a cell of 1.83 nm² by 27.5 Å, with a dipole correction. Its k-mesh is 2×2 shifted for structures and 3×3 for energies, which are extrapolated from a Gaussian smearing of 0.2 eV. Each energy had a search for lower electronic states. rev-vdW-DF2's also tested for a magnet, and the other methods have spin only where it found one. In a bond or a structure the slab's atoms are marked (s) and the layer's (l), and z is from the slab's highest atom under the layer alone. Atoms count as bonded within 1.22 times the sum of their covalent radii plus 0.1 Å, and hollows of different stacking aren't told apart. Wavenumbers are with the slab held still, so by the reduced mass the stretch of a bond to one of its atoms is too low, by up to about half where that atom is much the lighter. The layer is held still too, so the stretch of a heavy atom's bond to one of its light atoms can be several times too low. The layer's copies are spectators, and whatever the equation names is added to them. Every structure has that same count, which stay whole on the slab but are arranged anew, and its energy is taken against the layer alone, as its own search arranged it, which needn't be the lowest way. What is added can squeeze the spectators into the rest of a small cell, which can cost more than on a wide face at this coverage. Only a metal atom that is added, bare or in a complex, may bond to spectators, and not if one of its ligands is their like. Any other bond to one counts as another species, and so as another step. Whether such a layer would form, or last at a process's temperature, isn't tested here.", "the_layer_alone_in_rev-vdW-DF2": {"copies_by_their_bonds": {"C to 1 Al; O to 1 Al; O to 2 Al": 2}}, "known_errors": ["Against 9 binding energies of H, O and small molecules on Ru, Rh and Ir, derived from measurements, the mean absolute error was 0.33 eV (29% of the mean size) in rev-vdW-DF2, 0.49 (43%) in r²SCAN+rVV10, 0.33 (29%) in optB88-vdW and 0.29 (25%) in RPBE. In rev-vdW-DF2, all of them were too strong. RPBE's error is mostly that of NH₃ and two alkanes, which it binds too weakly or not at all. In rev-vdW-DF2, 7 differences between them of over 0.2 eV (0.61 on average) were 25% off, and 100% had the right sign. So rev-vdW-DF2 missed our pass mark (0.2 eV and 25%, with differences under 50% off and 85% right in sign). Trends between faces are barely tested. No measured case had a halogen, a precursor or a large ligand, or was on Mo or a compound.", "In all 26 whole reactions that were checked against tabulated enthalpies (of metal halides, carbonyls and RuO₄), all four methods put the way from the gaseous precursor to the film too far uphill, by a mean 1.6 to 1.9 eV a molecule (47% to 57% of the mean size). Their spread doesn't show this error, and how it's shared among the steps is unknown.", "That check is of clean faces. Among spectators only two values were checked, water's binding among O on Ru and CO's barrier to burning among O on Rh (with 0.44 of a layer, against the measured 0.5), and the mean absolute error was 0.18 eV (20% of the mean size) in rev-vdW-DF2, 0.33 (37%) in r²SCAN+rVV10, 0.18 (21%) in optB88-vdW and 0.27 (30%) in RPBE. These are too few for a pass.", "A lower arrangement may exist. A fragment that is no step's reactant has seldom had such a start.", "Of 161 random states and tops on covered faces, a search twice as long from another seed found one lower by over 0.1 eV for 29 (18%), by 1.12 eV at most, and only a higher one for 25. It found one for 1 of the 2 that had none.", "In 14 random cases with no spin in the narrower cells, VASP's r²SCAN+rVV10 gave the saddles' heights over their two ends within 0.008 eV of this program's on average (1.0% of their mean size), and 0.04 eV at worst."], "search": "The learned potential PET-MAD relaxed 56 starts, and then 32 changes to the lowest. The starts brought the free molecule down onto the layer or into a hole in it, or took its poses from the clean face, so a lower form may lie behind a barrier. Some were set aside, as it broke up (4 starts); a spectator broke up (1 start). Another learned potential relaxed the lowest again. DFT relaxed 5 of the proposed structures.", "reaction": "Al(C2H5)3(g) → Al(C2H5)3*", "its_energy_eV": {"covered": {"rev-vdW-DF2": -1.4, "r²SCAN+rVV10": -1.42, "optB88-vdW": -1.64, "RPBE": 0.43, "range": "2.07 eV, 169% of their mean size (0.24 eV without RPBE)", "signs": "differ, but only by RPBE's"}, "clean": {"rev-vdW-DF2": -1.23, "r²SCAN+rVV10": -1.34, "optB88-vdW": -1.29, "RPBE": -0.02}}, "rise_from_the_clean_face_eV": {"rev-vdW-DF2": -0.17, "r²SCAN+rVV10": -0.08, "optB88-vdW": -0.34, "RPBE": 0.44, "range": "0.78 eV, 303% of their mean size (0.26 eV without RPBE)", "signs": "differ, but only by RPBE's"}, "entrance": "PET-MAD pressed the molecule through the layer onto the slab and lifted it off in several ways, and DFT relaxed only the highest point of the lowest one or two, with the height of its centre held and springs that keep its bonds from stretching far, which can raise it. A point whose layer then moved by over 0.8 Å is passed over, so the easiest way in may be lower. It lay 2.2 Å from the slab, and at -0.43 eV against the free molecule in rev-vdW-DF2. So no clear barrier over the gas was seen, but the potential may hide one further in. The layer moved by up to 0.7 Å in that relaxation, so a point further in may lie higher.", "in_rev-vdW-DF2": {"bonded": "Al to 2 Al; C to 1 Al", "bonded_on_the_clean_face": "Al to 2 Al; C to 1 Al", "bonds_to_the_slab_Å": {"Al1–Al(s)": [2.72, 2.75], "C16–Al(s)": [2.23]}, "own_bonds_Å": {"Al1–C2": 1.99, "C2–C5": 1.53, "Al1–C9": 1.99, "C9–C12": 1.53, "Al1–C16": 2.17, "C16–C19": 1.54}, "bader_charge_e": -0.22, "bader_charges_e": {"Al1": 2.06, "C2": -0.65, "C5": 0.03, "C9": -0.65, "C12": 0.03, "C16": -0.87, "C19": 0.02}, "work_function_eV": {"the_layer_alone": 4.77, "with_it": 4.79}, "wavenumbers_cm-1": "52 62 78 87 87 90 99 111 112 129 148 172 196 217 219 251 271 301 384 451 502 522 606 613 875 880 902 929 939 952 982 993 997 1158 1161 1171 1176 1202 1210 1352 1356 1360 1364 1377 1385 1431 1436 1437 1441 1444 1449 2819 2859 2877 2883 2885 2895 2909 2917 2923 2947 2960 2972 2993 2997 3017", "to_the_nearest_spectators_Å": ["H3–O(l) 2.64", "H7–F(l) 2.71"], "structure_Å": "Al1 0.00 0.00 2.14; C2 1.06 1.51 2.89; H3 0.86 2.44 2.32; H4 0.60 1.71 3.88; C5 2.58 1.33 3.06; H6 3.07 1.12 2.10; H7 2.81 0.49 3.73; H8 3.05 2.23 3.48; C9 -0.08 -1.78 3.04; H10 -0.91 -2.39 2.63; H11 -0.40 -1.54 4.08; C12 1.22 -2.59 3.07; H13 2.06 -2.02 3.47; H14 1.50 -2.92 2.06; H15 1.13 -3.51 3.68; C16 -2.06 0.70 2.17; H17 -2.63 1.51 1.67; H18 -1.60 1.32 2.98; C19 -3.04 -0.31 2.77; H20 -3.31 -1.10 2.05; H21 -2.61 -0.82 3.65; H22 -3.97 0.17 3.10; Al(s) -1.59 0.52 0.00; Al(s) 1.03 -0.36 -0.38; O(l) -0.39 4.68 1.68; F(l) 4.68 -1.30 2.92"}, "notes": ["Some of the clean face's values are from a cell of another width."], "notes_on_the_results": {"doubts": ["Al(C2H5)3*, with the layer, moves an atom of the slab by about 0.92 Å, so it doesn't simply lie on the face as that was cut."]}, "run_times": ["a search for a fragment's layers with the learned potential PET-MAD (208 atoms): 3,384 s on 16 vCPUs (AMD EPYC).", "anneals by molecular dynamics, and relaxations with a learned potential, and not DFT (138 atoms): 66 s on one shared H100.", "relaxations with a learned potential, and not DFT, 2 runs (138 to 160 atoms): 2 to 3 s each on one shared H100.", "rev-vdW-DF2 relaxation of a slab in our DFT code, 10 runs (138 to 160 atoms): 101 to 852 s each on 16 vCPUs (AMD EPYC, Intel Xeon).", "rev-vdW-DF2 single point on a slab in our DFT code, with a search for lower electronic states, 6 runs (138 to 160 atoms): 108 to 1,486 s each on 16 vCPUs (AMD EPYC, Intel Xeon).", "a search for a fragment's poses with the learned potential PET-MAD (132 atoms): 2,181 s on 16 vCPUs (AMD EPYC).", "a search for a fragment's poses among spectators with the learned potential PET-MAD (160 atoms): 2,500 s on 16 vCPUs (Intel Xeon).", "r²SCAN+rVV10 single point on a slab in our DFT code, with a search for lower electronic states, 4 runs (138 to 160 atoms): 275 to 558 s each on 16 vCPUs (AMD EPYC, Intel Xeon).", "optB88-vdW single point on a slab in our DFT code, with a search for lower electronic states, 4 runs (138 to 160 atoms): 121 to 290 s each on 16 vCPUs (AMD EPYC, Intel Xeon).", "RPBE single point on a slab in our DFT code, with a search for lower electronic states, 4 runs (138 to 160 atoms): 85 to 100 s each on 16 vCPUs (AMD EPYC).", "rev-vdW-DF2 force constants of an adsorbate by finite differences in our DFT code, 4 runs (160 atoms): 761 to 1,419 s each on 16 vCPUs (AMD EPYC, Intel Xeon).", "rev-vdW-DF2 relaxation with a molecule's height held in our DFT code, with the learned potential PET-MAD choosing the steps, 2 runs (160 atoms): 344 to 780 s each on 16 vCPUs (Intel Xeon).", "a run of our DFT code that needed more memory, 2 runs (138 to 160 atoms): 273 to 482 s each on 16 vCPUs (AMD EPYC, Intel Xeon).", "rev-vdW-DF2 single point on a slab in our DFT code, with a search for lower electronic states, 2 runs (138 to 160 atoms): 187 to 202 s each on 32 vCPUs (AMD EPYC)."]}